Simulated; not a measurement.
{"formula": "MnZn2Ge", "space_group": "P4/mmm", "property": "magnetic ground state among collinear orders", "method": {"name": "r²SCAN", "program": "dft", "known_error": "On metals of V to Ni other than oxides and halides in our tests, it told rightly whether a magnet has a net moment or is an antiferromagnet in 82 of 96, made strong magnets' net moments 14% too large on average, and gave moments to 13 of 22 that have no magnetic order. Its competing phases and elements may have used any of our builds. Put on one zero, their energies agreed within 0.13 meV per atom in nine of ten, but about one magnetic run in fifty ended in another state."}, "notes": ["The moments are spins alone, and a site's is that within a sphere whose radius is about 0.4 of its atom's shortest bond.", "Plain r²SCAN's moments in the antiferromagnetic metals that we tested were about right where the measured ones are large, but 1 to 2 μB too high where those are about 2 μB or less. Plain r²SCAN also gives moments, small or large, to many metals that have no magnetic order."], "caution": "Some of these results are doubtful; see the notes after them.", "structure": {"cell": {"a": 3.807, "c": 4.032}, "sites": [["Mn", "1a", 0, 0, 0], ["Zn", "2e", 0, 0.5, 0.5], ["Ge", "1c", 0.5, 0.5, 0]], "relaxed_in": "r²SCAN", "starting_structure": "a calculated one from the Alexandria database"}, "values": {"magnetic_order": "antiferromagnetic", "kind_of_order_is_decided_in_this_method": true, "net_moment_μB_per_formula_unit": 0.0, "site_moments_μB": {"Mn": [3.65, -3.65]}, "list_of_orders": [{"order": "the ground state's order (spins opposed in all of the Mn–Mn pairs at 3.84 Å and all at 3.95 Å)", "energy_meV_per_magnetic_atom": -49}, {"order": "parallel spins", "energy_meV_per_magnetic_atom": 0}, {"order": "spins opposed in none of the Mn–Mn pairs at 3.84 Å and all at 3.95 Å", "energy_meV_per_magnetic_atom": 49}, {"order": "spins opposed in all of the Mn–Mn pairs at 3.84 Å and none at 3.95 Å", "energy_meV_per_magnetic_atom": 86}]}, "ground_state": {"method": "r²SCAN", "program": "dft", "energy_above_hull_meV_per_atom": 57}, "notes_on_the_results": {"notes": ["By their coarse meshes of k-points, the list's energies can be several meV off.", "Spins are opposed in all of the Mn–Mn pairs at 3.81 Å and in all at 4.03 Å. The spins form alternating (111) layers, 2.2 Å apart.", "This is the lowest state found from six collinear starts. The list's distances and energies, per Mn, are from rougher runs with fewer k-points, on the structure relaxed from parallel spins. With the two compared states relaxed and with the full k-points, this state lies 50 meV per Mn below parallel spins. The list leaves out further states, from +137 up."]}}